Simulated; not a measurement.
{"formula": "Mn2Pd5Si", "space_group": "Pbam", "property": "altermagnetism and spin splitting", "method": {"name": "r²SCAN", "program": "dft", "known_error": "Its classing of a given order agreed with a second analysis for all 137 antiferromagnets in our tests, so it is as sure as the calculated order and structure."}, "notes": ["In the calculated order, spins are opposed in all of the Mn–Mn pairs at 3.50 Å and in none at 3.53 Å. The real crystal's pattern can be another.", "The remaining notes are on the crystal's structure and ground state.", "r²SCAN can give a metal moments that are too large, or that the real one lacks, and can choose the wrong order."], "caution": "Some of these results are doubtful; see the notes after them.", "values": {"is_altermagnet": false, "largest_spin_moment_within_a_sphere_μB": 4.19, "best_other_order_less_best_altermagnet_meV_per_magnetic_atom": -3.9}, "structure": {"cell": {"a": 5.402, "b": 10.522, "c": 4.079}, "sites": [["Mn", "4g", 0.1691, 0.142, 0], ["Pd", "2b", 0, 0, 0.5], ["Pd", "4g", 0.1783, 0.3982, 0], ["Pd", "4h", 0.0757, 0.7338, 0.5], ["Si", "2d", 0, 0.5, 0.5]], "relaxed_in": "r²SCAN", "starting_structure": "a calculated one from the Alexandria database"}, "ground_state": {"method": "r²SCAN", "program": "dft", "energy_above_hull_meV_per_atom": 12, "magnetic_order": "antiferromagnetic"}, "notes_on_the_results": {"notes": ["It isn't an altermagnet, since an inversion takes one spin's atoms to the other's, which makes the two spins' bands the same at every k-point. Of the orders that were searched, the best altermagnet lies within 4 meV per Mn of it, which is too close to rank. That compares the best order of each sort on the structure and k-points of the search's rougher runs, and so leaves out what each gains by relaxing."]}}